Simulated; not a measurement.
{"formula": "Cu2TiF8", "space_group": "C2/m", "property": "electric field gradients and quadrupole couplings", "method": {"name": "r²SCAN+U (U = 3 eV on Cu and 1.4 eV on Ti)", "program": "dft", "known_error": "In our tests on 74 crystals, none a known magnet or with a U, 83 quadrupole couplings lay typically 10% from the measured ones, but small ones can be far off, and in four salts with nearly degenerate d orbitals Fe's Mössbauer splittings were mostly 1.6 to 3 times too large."}, "notes": ["The gradients are for atoms at rest. Vzz is the tensor's principal value of largest size. A coupling is the size of eQVzz/h, for the isotope's tabulated quadrupole moment Q (Stone, IAEA, INDC(NDS)-0833, 2021). A site's number counts its element's sites in the structure's order.", "The gradients are those of the magnetic state, whose order, uneven filling of the orbitals or slight distortion can give a site a gradient or an asymmetry that the structure's symmetry forbids. Where it makes a site's atoms differ, the largest is given. An NQR line leaves out the hyperfine field of that order, which would split it.", "The remaining notes are on the crystal's structure and ground state.", "In our tests on five chlorides and bromides, the gap in r²SCAN with a U was up to 1.5 eV too narrow. We have tested no fluoride, whose gap may be several eV too narrow.", "r²SCAN+U can choose the wrong magnetic order, or give one to a crystal that really has none."], "caution": "The crystal's structure or ground state is in some doubt; see the notes after the results.", "values": {"sites": {"Cu": {"Vzz_1e21_V_per_m2": 24.7, "asymmetry": 0.49, "Vzz_axis": "along a (towards a neighbouring F)", "isotope": "63Cu", "quadrupole_coupling_size_MHz": 131, "highest_NQR_line_MHz": 68.2}, "Ti": {"Vzz_1e21_V_per_m2": 3.03, "asymmetry": 0.27, "isotope": "49Ti", "quadrupole_coupling_size_MHz": 18.1, "highest_NQR_line_MHz": 3.84}, "F1": {"Vzz_1e21_V_per_m2": 11.5, "asymmetry": 0.19}, "F2": {"Vzz_1e21_V_per_m2": -9.9, "asymmetry": 0.48}, "F3": {"Vzz_1e21_V_per_m2": 8.9, "asymmetry": 0.12}}}, "structure": {"cell": {"a": 8.743, "b": 6.707, "c": 4.447, "beta": 92.38}, "sites": [["Cu", "4i", 0.3816, 0, 0.7397], ["Ti", "2a", 0, 0, 0], ["F", "4i", 0.1656, 0, 0.7385], ["F", "4i", 0.4057, 0, 0.2523], ["F", "8j", 0.1037, 0.1979, 0.2227]], "relaxed_in": "r²SCAN+U (U = 3 eV on Cu and 1.4 eV on Ti)", "starting_structure": "a calculated one from the Alexandria database"}, "ground_state": {"method": "r²SCAN+U", "program": "dft", "energy_above_hull_meV_per_atom": 45, "magnetic_order": "antiferromagnetic", "kind_of_order_is_decided_in_this_method": false}, "notes_on_the_results": {"notes": ["By Löwdin's projections, Cu's d orbitals hold 9.14 electrons, and dxy + dx²−y² − (dxz + dyz)/2 − dz² is +0.77, with z along the axis of Vzz. These counts move charge from anions to cations, so they compare only between sites with like neighbours, and to about 0.03 electron. A positive imbalance makes Vzz more positive, but uneven p orbitals, which aren't counted, often outweigh it.", "The remaining notes are on the crystal's structure and ground state.", "The magnetic order is undecided, since the lowest states are too close to rank with confidence.", "The gap depends on the order: in r²SCAN+U and on the same k-points, another state, with a net moment of 2.0 μB per formula unit, has a gap that is 0.27 eV narrower.", "The electrons with a U may settle in several states, and this is the lowest that a search found in this cell."]}, "run_times": {"this_property": ["r²SCAN+U single point with electric field gradients (22 atoms, 162 k-points, spin-polarised): 69 s on 16 vCPUs (AMD EPYC).", "r²SCAN+U single point (22 atoms, 162 k-points, spin-polarised): 85 s on 16 vCPUs (AMD EPYC).", "Together these used 41 vCPU-minutes."]}}